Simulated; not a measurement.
{"formula": "Li2Si2O5", "space_group": "Ccc2", "property": "Raman spectrum", "method": {"name": "harmonic modes at Γ, from force constants, Born charges and Raman tensors by perturbation theory in r²SCAN, with Placzek's formula for a powder's areas at 532 nm and 300 K, off resonance", "program": "The DFT code, with our own scripts for the modes, their symmetries and their areas", "known_error": "In our tests on 40 insulators, half of 110 measured Raman lines were met within 1.4%, and nine in ten within 7%; the line of largest area was the one that is measured strongest in 8 of 10 crystals (whose spectra we took from memory), and no efficiency was set against a measured one."}, "notes": ["Strongest means of largest area. Widths aren't calculated, and a narrow line may stand taller.", "Only a few kinds of bond are examined in naming a mode's motion, so it may also stretch others.", "Stability away from Γ wasn't calculated.", "The remaining notes are on the crystal's structure and ground state.", "The gap in r²SCAN is typically 20 to 30% too narrow, by our tests."], "caution": "Some of these results are doubtful; see the notes after them.", "values": {"lines_allowed_by_symmetry": 51, "strongest_line_cm-1": 416, "strongest_line_percent_of_area": 20, "strongest_line_efficiency_1e-9_per_cm_per_sr": 9.7, "total_efficiency_1e-9_per_cm_per_sr": 48, "lines": [{"frequency_cm-1": 131, "symmetry": "A2", "area_percent_of_strongest": 3, "kinetic_energy_and_motion": "O 77%, Si 17%"}, {"frequency_cm-1": 137, "symmetry": "B2", "area_percent_of_strongest": 2, "kinetic_energy_and_motion": "O 74%, Si 22%"}, {"frequency_cm-1": 142, "symmetry": "B1", "area_percent_of_strongest": "<1", "kinetic_energy_and_motion": "O 80%, Si 17%"}, {"frequency_cm-1": 156, "symmetry": "B2", "area_percent_of_strongest": 6, "kinetic_energy_and_motion": "O 74%, Si 23%"}, {"frequency_cm-1": 194, "symmetry": "A1", "area_percent_of_strongest": 16, "kinetic_energy_and_motion": "O 88%"}, {"frequency_cm-1": 230, "symmetry": "A2", "area_percent_of_strongest": 18, "kinetic_energy_and_motion": "O 79%, Si 16%"}, {"frequency_cm-1": 237, "symmetry": "B2", "area_percent_of_strongest": 2, "kinetic_energy_and_motion": "O 70%, Si 18%"}, {"frequency_cm-1": 248, "symmetry": "B1", "area_percent_of_strongest": 6, "kinetic_energy_and_motion": "O 78%"}, {"frequency_cm-1": 265, "symmetry": "A1", "area_percent_of_strongest": 17, "kinetic_energy_and_motion": "O 77%, Li 16%"}, {"frequency_cm-1": 287, "symmetry": "A2", "area_percent_of_strongest": 5, "kinetic_energy_and_motion": "O 52%, Li 28%, Si 20%"}, {"frequency_cm-1": 321, "symmetry": "B1", "area_percent_of_strongest": 4, "kinetic_energy_and_motion": "O 40%, Li 36%, Si 24%"}, {"frequency_cm-1": 328, "symmetry": "B1", "area_percent_of_strongest": "<1", "kinetic_energy_and_motion": "O 53%, Li 35%"}, {"frequency_cm-1": 346, "symmetry": "A2", "area_percent_of_strongest": 1, "kinetic_energy_and_motion": "O 85%"}, {"frequency_cm-1": 358, "symmetry": "A1", "area_percent_of_strongest": 43, "kinetic_energy_and_motion": "O 68%, Li 16%, Si 16%"}, {"frequency_cm-1": 360, "symmetry": "B2", "area_percent_of_strongest": 2, "kinetic_energy_and_motion": "O 67%, Li 25%"}, {"frequency_cm-1": 383, "symmetry": "B2", "area_percent_of_strongest": 1, "kinetic_energy_and_motion": "Li 82%"}, {"frequency_cm-1": 392, "symmetry": "B1", "area_percent_of_strongest": 1, "kinetic_energy_and_motion": "O 55%, Li 33%"}, {"frequency_cm-1": 394, "symmetry": "A1", "area_percent_of_strongest": 13, "kinetic_energy_and_motion": "O 54%, Li 42%"}, {"frequency_cm-1": 400, "symmetry": "B1", "area_percent_of_strongest": 5, "kinetic_energy_and_motion": "O 58%, Li 37%"}, {"frequency_cm-1": 402, "symmetry": "A2", "area_percent_of_strongest": "<1", "kinetic_energy_and_motion": "Li 56%, O 43%"}, {"frequency_cm-1": 404, "symmetry": "A1", "area_percent_of_strongest": 5, "kinetic_energy_and_motion": "Li 83%, O 16%"}, {"frequency_cm-1": 416, "symmetry": "A1", "area_percent_of_strongest": 100, "kinetic_energy_and_motion": "O 62%, Li 25%"}, {"frequency_cm-1": 417, "symmetry": "A2", "area_percent_of_strongest": "<1", "kinetic_energy_and_motion": "O 85%"}, {"frequency_cm-1": 424, "symmetry": "B2", "area_percent_of_strongest": 2, "kinetic_energy_and_motion": "Li 52%, O 44%"}, {"frequency_cm-1": 439, "symmetry": "B1", "area_percent_of_strongest": "<1", "kinetic_energy_and_motion": "Li 70%, O 27%"}, {"frequency_cm-1": 452, "symmetry": "A2", "area_percent_of_strongest": 1, "kinetic_energy_and_motion": "Li 76%, O 15%"}, {"frequency_cm-1": 457, "symmetry": "B2", "area_percent_of_strongest": "<1", "kinetic_energy_and_motion": "Li 72%"}, {"frequency_cm-1": 470, "symmetry": "A1", "area_percent_of_strongest": 9, "kinetic_energy_and_motion": "O 45%, Si 38%, Li 17%"}, {"frequency_cm-1": 473, "symmetry": "B2", "area_percent_of_strongest": 3, "kinetic_energy_and_motion": "O 66%, Si 26%"}, {"frequency_cm-1": 476, "symmetry": "B1", "area_percent_of_strongest": 4, "kinetic_energy_and_motion": "Li 48%, O 37%"}, {"frequency_cm-1": 496, "symmetry": "A2", "area_percent_of_strongest": 2, "kinetic_energy_and_motion": "Li 66%, O 28%"}, {"frequency_cm-1": 539, "symmetry": "A1", "area_percent_of_strongest": 50, "kinetic_energy_and_motion": "O 45%, Li 37%, Si 18%"}, {"frequency_cm-1": 548, "symmetry": "B1", "area_percent_of_strongest": 3, "kinetic_energy_and_motion": "O 49%, Si 32%, Li 18%"}, {"frequency_cm-1": 548, "symmetry": "B2", "area_percent_of_strongest": 5, "kinetic_energy_and_motion": "O 57%, Li 25%, Si 18%"}, {"frequency_cm-1": 558, "symmetry": "A1", "area_percent_of_strongest": 26, "kinetic_energy_and_motion": "Li 51%, O 35%"}, {"frequency_cm-1": 570, "symmetry": "A2", "area_percent_of_strongest": 3, "kinetic_energy_and_motion": "Li 47%, O 31%, Si 22%"}, {"frequency_cm-1": 621, "symmetry": "B2", "area_percent_of_strongest": 2, "kinetic_energy_and_motion": "O 51%, Si 43%"}, {"frequency_cm-1": 662, "symmetry": "A2", "area_percent_of_strongest": "<1", "kinetic_energy_and_motion": "Si 68%, O 32%"}, {"frequency_cm-1": 759, "symmetry": "B1", "area_percent_of_strongest": 2, "kinetic_energy_and_motion": "Si 67%, O 32%; stretches Si–O"}, {"frequency_cm-1": 769, "symmetry": "A2", "area_percent_of_strongest": "<1", "kinetic_energy_and_motion": "Si 68%, O 30%; stretches Si–O"}, {"frequency_cm-1": 783, "symmetry": "A1", "area_percent_of_strongest": 8, "kinetic_energy_and_motion": "Si 80%, O 19%; stretches Si–O"}, {"frequency_cm-1": 932, "symmetry": "B2", "area_percent_of_strongest": "<1", "kinetic_energy_and_motion": "O 78%, Si 22%; stretches Si–O"}, {"frequency_cm-1": 934, "symmetry": "A1", "area_percent_of_strongest": 8, "kinetic_energy_and_motion": "O 78%, Si 22%; stretches Si–O"}, {"frequency_cm-1": 959, "symmetry": "B1", "area_percent_of_strongest": "<1", "kinetic_energy_and_motion": "O 91%; stretches Si–O"}, {"frequency_cm-1": 1013, "symmetry": "A2", "area_percent_of_strongest": 1, "kinetic_energy_and_motion": "O 81%, Si 18%; stretches Si–O"}, {"frequency_cm-1": 1016, "symmetry": "B1", "area_percent_of_strongest": 2, "kinetic_energy_and_motion": "O 67%, Si 33%; stretches Si–O"}, {"frequency_cm-1": 1037, "symmetry": "A2", "area_percent_of_strongest": 10, "kinetic_energy_and_motion": "O 61%, Si 39%; stretches Si–O"}, {"frequency_cm-1": 1042, "symmetry": "B2", "area_percent_of_strongest": 2, "kinetic_energy_and_motion": "O 60%, Si 40%; stretches Si–O"}, {"frequency_cm-1": 1108, "symmetry": "A1", "area_percent_of_strongest": 94, "kinetic_energy_and_motion": "O 59%, Si 40%; stretches Si–O"}, {"frequency_cm-1": 1130, "symmetry": "B1", "area_percent_of_strongest": 2, "kinetic_energy_and_motion": "O 79%, Si 20%; stretches Si–O"}, {"frequency_cm-1": 1175, "symmetry": "B2", "area_percent_of_strongest": "<1", "kinetic_energy_and_motion": "O 80%, Si 20%; stretches Si–O"}], "optical_modes_by_where_symmetry_allows_them": {"Raman": "13A2", "Raman and infrared": "12A1 + 13B1 + 13B2"}, "mean_electronic_permittivity": 2.41}, "structure": {"cell": {"a": 5.805, "b": 14.633, "c": 4.779}, "sites": [["Li", "8d", 0.1518, 0.0572, 0], ["Si", "8d", 0.1557, 0.3521, 0.5021], ["O", "4c", 0.25, 0.25, 0.5604], ["O", "8d", 0.0942, 0.3626, 0.1664], ["O", "8d", 0.169, 0.0713, 0.5972]], "relaxed_in": "r²SCAN", "starting_structure": "a measured one from the Crystallography Open Database"}, "ground_state": {"method": "r²SCAN", "program": "dft", "energy_above_hull_meV_per_atom": 0, "magnetic_order": "none"}, "notes_on_the_results": {"notes": ["The line at 1108 cm⁻¹ is 94% as strong as the strongest, so a small error could make them change places.", "In the vibration at 416 cm⁻¹, with the largest move of an atom taken as 0.1 Å, the first-order changes of length include 0.00 to +0.04 Å for Si–O (1.58 to 1.66 Å long, and changing most at 1.62) and −0.09 to +0.09 Å for Li–O (1.93 to 2.05 Å long, and changing most at 1.94).", "For the three strongest lines, the sites with at least 15% of the kinetic energy are: O2 (29%), O1 (27%) and Li (25%) in the A1 line at 416 cm⁻¹; O3 (59%) and Si (40%) in the A1 line at 1108 cm⁻¹; Li (37%), O2 (35%) and Si (18%) in the A1 line at 539 cm⁻¹. An element's sites are numbered in the structure's order.", "Polar modes are given at their transverse frequencies, with only the Raman area that is scattered within about 15 cm⁻¹ of those. Their longitudinal and oblique waves scatter at other frequencies, up to 1265 cm⁻¹, and are left out of the lines, the total and the shares."]}, "run_times": {"this_property": ["r²SCAN DFPT Γ-point phonons, permittivity and Born charges with their ground state (18 atoms, 48 k-points, further k-points of its own for the field's response): 1.8 min on 4 vCPUs (Intel Xeon Platinum 8259CL).", "r²SCAN DFPT Raman tensors and χ⁽²⁾ with their ground state (18 atoms, 36 k-points, 80-point k-mesh for the density and further k-points of its own for the field's response): 33 s on 16 vCPUs (AMD EPYC).", "Together these used 16 vCPU-minutes."]}}